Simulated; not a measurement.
{"formula": "LaSnF5", "space_group": "C2/c", "property": "Bader charges", "method": {"name": "r²SCAN, with Bader's analysis of the density", "program": "our DFT code", "known_error": "In our tests on over 100 crystals, our DFT code's and VASP's mean charges of an element differed by 0.01 e in the median, and by about 0.3 e at most, in perchlorates, where our DFT code's match a calculation with all the electrons."}, "notes": ["A Bader charge is not an oxidation state: in a salt it's usually smaller, and in an alloy it also counts how the atoms share the space.", "Our own script averages the atoms' charges, and gives any maximum of the density on a bond between two like atoms of a non-metal or metalloid to those atoms.", "The values leave out spin–orbit coupling.", "The remaining notes are on the crystal's structure and ground state.", "The gap of a halide in r²SCAN is typically 25 to 35% too narrow, by our tests."], "values": {"mean_charges_e": {"La": 2.39, "Sn": 1.61, "F": -0.8}, "mean_basin_volumes_Å3": {"La": 19.8, "Sn": 26.7, "F": 18.4}}, "structure": {"cell": {"a": 9.171, "b": 7.633, "c": 9.032, "beta": 109.49}, "sites": [["La", "4a", 0, 0, 0], ["Sn", "4e", 0, 0.4842, 0.25], ["F", "4e", 0, 0.9281, 0.25], ["F", "8f", 0.0502, 0.2868, 0.1126], ["F", "8f", 0.2407, 0.4288, 0.4067]], "relaxed_in": "r²SCAN", "starting_structure": "a calculated one from the Alexandria database"}, "ground_state": {"method": "r²SCAN", "program": "our DFT code", "energy_above_hull_meV_per_atom": 151, "magnetic_order": "none"}, "notes_on_the_results": {"notes": ["The basins leave out 7% of the cell, where the density is under 0.001 electrons per bohr³."]}, "run_times": {"this_property": ["Our DFT code, r²SCAN single point with Bader charges (14 atoms, 128 k-points): 29 s on 4 vCPUs (AMD EPYC)."]}}